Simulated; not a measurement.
{"material": "amorphous H₃₂N₃₁Si₃₀B₇ at 2.419 g/cm³", "nominal_atomic_percent": {"B": 7.0, "H": 32.0, "N": 31.0, "Si": 30.0}, "how_its_cells_were_made": "Learned potentials (NEPs) cooled 6 melts of about 128 atoms (starting temperature 3500 to 3800 K) at 7.8 to 33 K/ps, at the stated density. Of several coolings of each, the amorphous one of lowest energy was annealed by the learned potential PET-MAD. The amorphous ones were 1 from NEP89 and 5 from the NEP fitted to PBEsol. VASP, in r²SCAN+rVV10 without spin, then relaxed each glass's atoms at 0 K. Springs hindered gas molecules from forming while it was hot. The density is an input. So fast a quench leaves far more dangling bonds than a real film has, and the composition may really crystallise or unmix.", "cell": "Number 2 of 6. One cell's values scatter about the glass's.", "atoms_in_the_cell": {"B": 9, "H": 41, "N": 40, "Si": 38}, "structure": {"method": "A learned potential's quench, last relaxed in r²SCAN+rVV10 by our DFT code.", "cubic_cell_side_angstrom": 10.663, "positions_angstrom": {"B": [[0.33, 1.97, 2.58], [8.67, 6.15, 7.27], [2.24, 6.36, 0.27], [6.53, 5.92, 8.49], [4.35, 5.73, 9.72], [7.59, 3.98, 8.19], [6.59, 2.6, 8.26], [6.47, 10.43, 2.16], [4.4, 4.65, 7.43]], "H": [[10.5, 7.52, 1.84], [3.25, 2.89, 10.23], [5.22, 8.48, 0.77], [1.14, 7.2, 8.9], [7.2, 8.82, 4.12], [9.16, 2.27, 5.57], [5.08, 9.2, 7.24], [0.01, 9.05, 9.83], [5.94, 2.5, 5.4], [1.21, 5.95, 0.72], [9.78, 8.08, 4.27], [7.74, 0.02, 2.26], [3.24, 0.75, 0.27], [3.46, 7.97, 8.72], [8.76, 3.68, 8.17], [0.44, 4.94, 2.59], [0.41, 4.43, 5.0], [0.34, 9.33, 3.18], [0.18, 3.57, 6.77], [7.93, 10.64, 7.93], [1.23, 8.96, 1.24], [9.67, 6.1, 3.97], [9.9, 1.66, 7.94], [5.43, 2.92, 8.4], [3.26, 6.91, 6.5], [1.6, 4.01, 0.86], [4.25, 1.51, 9.38], [6.38, 9.24, 2.07], [7.59, 1.49, 3.94], [9.07, 8.64, 8.49], [8.24, 7.29, 2.6], [7.22, 9.45, 6.63], [1.44, 5.21, 7.52], [6.76, 0.41, 5.92], [9.27, 4.58, 5.85], [1.91, 7.44, 10.4], [0.92, 6.74, 2.83], [0.92, 0.59, 9.91], [6.32, 0.15, 3.29], [9.48, 1.51, 9.78], [3.23, 4.19, 1.49]], "N": [[2.6, 9.46, 6.5], [4.7, 9.5, 4.67], [7.01, 1.76, 9.52], [2.15, 0.24, 4.13], [7.34, 4.97, 9.54], [2.62, 5.23, 3.98], [9.64, 4.42, 0.4], [10.17, 1.06, 3.43], [8.73, 7.09, 10.6], [6.84, 7.44, 8.48], [5.04, 5.46, 8.48], [7.54, 9.62, 10.23], [9.66, 5.9, 8.29], [5.77, 0.56, 1.08], [1.64, 1.46, 7.07], [3.86, 1.85, 2.52], [7.29, 5.01, 1.73], [5.57, 7.01, 3.0], [1.36, 2.72, 3.26], [0.95, 3.31, 9.24], [4.4, 0.91, 6.91], [2.53, 8.05, 4.2], [4.84, 4.8, 6.04], [3.31, 2.76, 5.09], [7.23, 5.26, 4.49], [0.71, 7.32, 6.35], [8.7, 7.35, 6.43], [3.55, 9.71, 2.11], [5.05, 4.23, 3.29], [5.99, 7.31, 5.79], [3.33, 3.67, 7.72], [7.37, 5.32, 7.26], [3.1, 7.07, 1.56], [2.95, 5.47, 9.93], [0.08, 2.05, 1.19], [5.5, 3.33, 0.62], [10.63, 9.91, 5.73], [5.22, 6.06, 0.22], [8.03, 2.3, 1.25], [9.11, 3.62, 3.36]], "Si": [[4.67, 0.28, 8.71], [7.13, 8.02, 6.85], [1.14, 4.33, 3.72], [2.62, 3.86, 9.33], [0.42, 3.46, 0.22], [6.34, 4.81, 0.3], [3.14, 2.24, 6.72], [1.19, 10.41, 6.93], [2.34, 6.72, 3.15], [4.1, 0.54, 1.44], [6.3, 5.38, 3.09], [0.61, 6.38, 7.82], [8.05, 8.18, 9.45], [4.23, 9.92, 6.27], [8.44, 9.92, 1.01], [8.91, 4.95, 4.47], [2.66, 8.73, 0.95], [3.22, 9.56, 3.76], [0.97, 9.96, 9.18], [6.99, 0.14, 9.06], [4.87, 7.22, 1.42], [3.96, 4.3, 4.65], [8.57, 3.85, 1.72], [10.04, 8.21, 5.71], [6.52, 1.98, 0.45], [3.17, 9.24, 9.43], [2.29, 7.84, 5.91], [6.33, 5.62, 5.88], [4.37, 3.4, 1.93], [8.93, 2.05, 4.12], [9.31, 1.33, 0.56], [0.44, 10.45, 4.12], [6.16, 1.62, 6.57], [5.87, 8.2, 4.31], [9.1, 7.75, 1.49], [8.99, 5.53, 9.9], [2.69, 1.83, 3.78], [0.41, 2.53, 7.77]]}}, "density": {"method": "It's an input.", "g_per_cm3": 2.42}, "pressure": {"method": "The static pressure at that density, in r²SCAN+rVV10 by our DFT code.", "known_error": "It was within 1.5 GPa of VASP's in 19 films. It depends on the quench, and isn't a prediction of a deposited film's stress.", "gpa": 3.6}, "thermal_conductivity": {"method": "Calculated by the harmonic theory of Allen and Feldman, in r²SCAN+rVV10 without spin, by our plane-wave PAW DFT code. That relaxed the cell's atoms again at its volume, to 0.003 eV/Å, and found its force constants by perturbation theory, at 500 eV and the k-point (¼, ¼, ¼). They were interpolated to 4×4×4 wavevectors, with the long-ranged forces of the Born charges. A mode's diffusivity sums its couplings to the others by the heat flux, and we gave that sum's delta function a Gaussian's standard deviation of 1.9 meV, which is four spacings of the lower half of the modes. The modes have Bose–Einstein statistics, and the structure is frozen at every temperature. Anharmonicity, the long free paths of sound waves, any electrons' heat and a film's interfaces are left out.", "known_error": "It failed its check, and can read far too low. For 17 films of silicon nitride, silicon and carbon at room temperature, it gave a median 0.7 of the measured value, and 0.4 to 1.0 for eight in ten. It told them apart no better than one constant does. Hydrogenated silicon came out at a third of the measured value, and a bulk diamond-like carbon at under a tenth. Three carbon films read 0.8 to 1.5 at room temperature, and 0.4 to 0.9 at 100 K.", "cautions": ["Some of these results are doubtful; see the notes after them."], "at_300_k_w_per_m_k": 0.888, "along_x_y_and_z_at_300_k_w_per_m_k": [0.754, 0.96, 0.95], "by_temperature_w_per_m_k": {"100 K": 0.362, "150 K": 0.548, "200 K": 0.69, "250 K": 0.801, "300 K": 0.888, "400 K": 1.01, "500 K": 1.09, "600 K": 1.14}, "notes_on_the_results": {"cautions": ["In this cell, halving or doubling the Gaussian changes the value at 100 K by 10%."]}}, "dielectric_response": {"method": "Perturbation theory in r²SCAN+rVV10 by our DFT code, on a shifted 2×2×2 mesh, with the ions' part from the harmonic modes at Γ. One soft mode can dominate that part in a cell.", "known_error": "These weren't checked against measurements, and defect levels in a quenched cell's gap can inflate them. In 16 cells the electronic constant was a median 7% above that of a method in VASP, and the static one 11%.", "electronic_dielectric_constant": 4.22, "static_dielectric_constant": 7.36, "mean_born_charges_e": {"B": 1.57, "H": -0.44, "N": -2.46, "Si": 2.69}}, "run_times": ["r²SCAN+rVV10 relaxation, perturbation theory with a field and Allen–Feldman sums in our DFT code (128 atoms): 784 s on 16 vCPUs (AMD EPYC)."]}